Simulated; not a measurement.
{"formula": "Tl2BeSnF6", "space_group": "P1", "property": "relaxed structure and formation energy", "method": {"name": "r²SCAN", "program": "our DFT code", "known_error": "On oxides and halides in our tests, it missed measured formation enthalpies by 0.07 eV per atom and volumes by 1% on average. Its competing phases and elements may have used any of our builds. Put on one zero, their energies agreed within 0.13 meV per atom in nine of ten, but about one magnetic run in fifty ended in another state."}, "notes": ["The values with spin–orbit coupling rest on a further run, with no atom moved. All the others leave it out. In our tests on six compounds, our DFT code and VASP differed by 0.01 eV per atom on average in the coupling's effect on the formation energy.", "The hull is built from a list of measured and predicted phases of these elements, in the same method. Most of those were relaxed by a learned potential and then loosely by DFT, which in a few left the potential's cell as it was.", "Without spin–orbit coupling, which lowers free atoms of Tl, Pb, Bi and Po, the cohesive energy is too high.", "A label such as Tl1 counts that element's sites, in the structure's order.", "The formation energy is relative to hcp Tl, hcp Be, grey Sn and F₂ molecules.", "Our list of phases has no other structure of this formula, so none was compared.", "Without spin–orbit coupling, the gap in r²SCAN of a halide of Tl or Pb is typically about 10% too narrow.", "With spin–orbit coupling a gap in r²SCAN is usually too narrow, so it needn't be nearer the real one than the gap without."], "caution": "Some of these results are doubtful; see the notes after them.", "values": {"formation_energy_eV_per_atom": -2.538, "energy_above_hull_meV_per_atom": 38, "cohesive_energy_eV_per_atom": 4.19, "band_gap_eV": 3.52, "gap_is_direct": false, "least_direct_gap_eV": 3.54, "density_g_per_cm3": 6.02, "volume_Å3_per_atom": 17.95, "magnetic_order": "none", "formation_energy_with_spin_orbit_eV_per_atom": -2.497, "band_gap_with_spin_orbit_eV": 3.27, "least_direct_gap_with_spin_orbit_eV": 3.29, "dimensions_of_bonding": 3, "is_polar": true, "nearest_neighbours_Å": {"Be–F": 1.52, "Sn–F": 2.03, "Tl–F": 2.6}, "neighbours": {"Tl1": "7 F at 2.64 to 3.12 Å and 2 Be at 3.10 and 3.14 Å [1 more F at 3.42 Å]", "Tl2": "7 F at 2.60 to 3.13 Å [1 more F at 3.39 Å]", "Be": "4 F (1 at 1.52, 2 at 1.56 and 1 at 1.58 Å) [BeF₄ tetrahedron, angles 106 to 114°]", "Sn": "4 F at 2.03 to 2.41 Å [SnF₄, all to one side, with angles of 80 to 162°]", "F1": "1 Be at 1.56 Å, 1 Sn at 2.24 Å and 1 Tl at 3.12 Å", "F2": "1 Be at 1.52 Å and 2 Tl at 2.64 and 2.98 Å", "F3": "1 Sn at 2.05 Å and 3 Tl (1 at 2.83, 1 at 2.89 and 1 at 3.03 Å)", "F4": "1 Be at 1.58 Å, 1 Sn at 2.41 Å and 2 Tl at 2.83 and 3.07 Å", "F5": "1 Sn at 2.03 Å and 2 Tl at 2.82 and 2.97 Å", "F6": "1 Be at 1.56 Å and 3 Tl (1 at 2.60, 1 at 2.77 and 1 at 2.88 Å)"}, "shortest_distances_of_other_pairs_Å": {"Tl–Sn": 3.48, "Tl–Tl": 3.5, "Be–Sn": 3.61}, "lowest_mixture_of_other_formulas": [{"formula": "TlBeF3", "space_group": "Pnma", "share_of_atoms": 0.5, "formation_energy_eV_per_atom": -2.912, "structure_is_from": "Alexandria"}, {"formula": "TlSnF3", "space_group": "Cc", "share_of_atoms": 0.5, "formation_energy_eV_per_atom": -2.239, "structure_is_from": "the Materials Project"}], "energy_above_that_mixture_meV_per_atom": 38}, "structure": {"cell": {"a": 5.704, "b": 5.237, "c": 6.969, "alpha": 110.6, "beta": 110.92, "gamma": 91.03}, "sites": [["Tl", "1a", 0, 0, 0], ["Tl", "1a", 0.2513, 0.8261, 0.5881], ["Be", "1a", 0.708, 0.5045, 1.0115], ["Sn", "1a", 0.6176, 1.2406, 0.3982], ["F", "1a", 0.5777, 0.3291, 1.0971], ["F", "1a", 0.5893, 0.76, 0.0003], ["F", "1a", 0.7184, 0.6634, 0.5478], ["F", "1a", 0.6913, 0.3049, 0.7755], ["F", "1a", 0.99, 0.2243, 0.4519], ["F", "1a", 0.9966, 0.5871, 0.1617]], "relaxed_in": "r²SCAN", "before_relaxation": {"source": "a calculated one from the Alexandria database", "space_group": "P1", "cell": {"a": 5.646, "b": 6.266, "c": 6.592, "alpha": 111.3, "beta": 106.56, "gamma": 106.26}, "sites": [["Tl", "1a", 0, 0, 0], ["Tl", "1a", 0.1413, 0.5351, 0.6223], ["Be", "1a", 0.6715, 0.3286, 0.9591], ["Sn", "1a", 0.5239, 0.8608, 0.3257], ["F", "1a", 0.5096, 0.096, 0.9776], ["F", "1a", 0.5482, 0.5298, 0.0018], ["F", "1a", 0.605, 0.6802, 0.5301], ["F", "1a", 0.6709, 0.229, 0.6989], ["F", "1a", 0.9423, 0.0343, 0.4135], ["F", "1a", 0.9789, 0.4531, 0.151]]}}, "notes_on_the_results": {"notes": ["DFT reaches this structure both by itself and after a learned potential has taken the relaxation's first steps. No distortion of lower symmetry was looked for, except any that an order of spins or orbitals brings, so the crystal may be unstable against one.", "The crystal's relaxation moved far from the starting structure.", "Through its 7 F, Tl1 shares faces with 1 Tl and 1 Be, edges with 2 Tl, 1 Be and 1 Sn, and corners with 3 Tl and 2 Sn. Through its 7 F, Tl2 shares a face with 1 Tl, edges with 2 Tl and 1 Sn, and corners with 5 Tl, 3 Be and 3 Sn. Through its 4 F, Be shares a face with 1 Tl, an edge with 1 Tl, and corners with 3 Tl and 2 Sn. Through its 4 F, Sn shares edges with 2 Tl, and corners with 5 Tl and 2 Be.", "No moments survive from a start with parallel spins.", "The band gap is indirect, from a point near k = (0.48, 0.36, −0.65) to a point near k = (0.53, 0.45, −0.64). At their nearest, the two edges' k-points lie 0.15 Å⁻¹ apart. The least direct gap lies at a point near k = (0.5, 0.41, −0.64). Here k is in the reciprocal axes of the conventional cell."]}, "run_times": {"relaxation_and_ground_state": ["The learned potential PET-MAD, first guess at the structure, which DFT may not use (10 atoms): 16 s on 4 vCPUs (AMD EPYC).", "Our DFT code, r²SCAN single point, 3 runs (10 atoms): from 19 s (36 k-points) to 36 s (64 k-points, spin-polarised) on 4 vCPUs (Intel Xeon), summing to 84 s.", "Our DFT code, r²SCAN relaxation, 2 runs (10 atoms): 7 s (245 k-points, 2 steps) and 17 s (64 k-points, 9 steps) on 16 vCPUs.", "Our DFT code, r²SCAN relaxation, 2 runs (10 atoms, 36 k-points): 35 s (10 steps) and 55 s (12 steps) on 4 vCPUs (Intel Xeon).", "Our DFT code, r²SCAN single point with band energies (10 atoms, 64 k-points, bands at 204 k-points): 12 s on 16 vCPUs (Intel Xeon).", "Our DFT code, r²SCAN single point with band energies, 2 runs (10 atoms, 64 k-points): 26 s (bands at 40 k-points) and 28 s (bands at 15 k-points) on 4 vCPUs (Intel Xeon).", "Our DFT code, r²SCAN+SOC single point with band energies, 2 runs (10 atoms, 36 k-points): 5 s (bands at 17 k-points) and 14 s (with a search for the band edges over many further k-points) on 16 vCPUs.", "Together these used 31 vCPU-minutes."]}}